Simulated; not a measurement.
{"defect": "a dangling bond on Si, backed by one Ge, one O and one Si", "passivant": "F", "place": "0.6 Å into the Si₀.₅Ge₀.₅ from interface 1, the upper (001) face of Si₀.₅Ge₀.₅ under SiO₂", "stack": "HfO₂/SiO₂ on Si₀.₅Ge₀.₅(001)", "series": ["one dangling bond's passivants (at H102, a dangling bond on Si, backed by one Ge, one O and one Si) in a stack of HfO₂/SiO₂ on Si₀.₅Ge₀.₅(001), by the passivant", "F on the dangling bonds in a stack of HfO₂/SiO₂ on Si₀.₅Ge₀.₅(001)", "F, at the dangling bond that H102 leaves in a stack of HfO₂/SiO₂ on Si(001), and in stacks of the same bonding, by the channel's share of Ge"], "model": "The clean cell has 289 atoms and is 10.9 × 10.9 Å in the plane. It repeats 16 Å of Si₀.₅Ge₀.₅, 6 Å of amorphous SiO₂, 10 Å of amorphous HfO₂ and 6 Å of amorphous SiO₂, with no vacuum. The cell is a periodic stack of 16 Å of Si₀.₅Ge₀.₅(001), at Si's r²SCAN lattice in the plane, and 10 Å of amorphous HfO₂, of about 9.5 g/cm³, with 6 Å of amorphous SiO₂ between them on each side. The alloy is ordered, and its outermost plane on each face is all Si. The channel's two faces have 24 Si–O and 4 Si–H bonds, and 2 Si–Si between their own atoms. The film has just enough oxygen to close every shell. The learned potentials NEP89 and PET-MAD melted the film and cooled it over about 160 ps, with restraints that kept the faces' chosen bonds, the layers and a small dipole, and kept it from crystallising. It was chosen from several such quenches for a clean gap and a weak field in the channel, in r²SCAN, as HfO₂/SiO₂ on Si(001), whose elements were then changed. r²SCAN made and undid 12 defects in it, to let it settle, and relaxed its atoms and its period. A real interface has many local structures, and this is only one model.", "method": "Plane-wave PAW DFT in our DFT code, with waves that fade out about a cutoff of 510 eV and end at 561, the one k-point (¼, ¼, ¼) and 0.01 eV of Gaussian smearing. The meta-GGA r²SCAN and the screened hybrid HSE06 each relaxed all the atoms, at a fixed lattice. The learned potential PET-MAD, which knows no charge, relaxed 12 starts of the bare defect and 40 with the passivant, and proposed their forms. Rough neutral single points, and then the relaxed states' orbitals, suggested which charges could be stable with the Fermi level between about -1.6 and 2.5 eV on HSE06's scale below. No charge past ±4 was tried, nor past ±2 in a cell that differs from the clean one only by an O atom or an added H. r²SCAN relaxed the likeliest forms, and any that were built by rule, with the charge +1, 0 or −1 when bare and 0 with the passivant. In each charge that the passivated one held, it also relaxed any new form among the lowest two that another learned potential found from those forms and 32 or more distortions. For the passivated defect that search had two rounds, whose starts and forms are counted together, repeats included. The second had more and other distortions, and handed up to twice as many forms to r²SCAN. HSE06 relaxed the lowest of them, and further starts. Each charge's lowest state was then solved again with a free spin and a search for lower electronic states. A charge counts only if it stays at the defect, and its periodic images are removed by this study's own solution of Komsa and Pasquarello's model for layered dielectrics. The single points are only of the charges that HSE06 holds. So small a cell can't show a shallow level. A layer's band edges are calculated apart, in the same functional on a k-mesh, and lined up by the potential at its inner atoms. They are the bulk material's, and lack a thin layer's confinement, though a monolayer's are those of the lone sheet. A crystal's have r²SCAN's shift from spin–orbit coupling, which nothing else has, and a glass's lie in the tails of its bands. No energy has vibrations or temperature.", "known_errors": "Against 10 measured activation energies of H₂'s reaction with dangling bonds and of the H's loss, with zero-point terms, HSE06 was 0.35 eV off on average (16% of their size). That missed our marks, but beat predicting no change between like cases. The others' mean misses were: HISS 0.36 eV (17%), r²SCAN 0.39 eV (18%). At the Si and Ge of a channel, its barriers counted from H₂ in the gas were on average 0.33 eV too low (21%), and its energies to free an H atom 0.48 eV too high (18%). Some of the measured barriers count from H₂ dissolved in the oxide, which could move that first error by 0.1 eV (6%) either way. Those are all in Si, SiGe, SiC or SiO₂, and no other material's, passivant's or step's energy was checked. r²SCAN's anharmonic X–H stretches were on average 2.6% from 12 measured ones, some of them on free surfaces. That failed our check, as it did no better between like cases than predicting no change. Against 10 measured levels of dangling bonds at Si and SiC under SiO₂, HSE06 was 0.58 eV off on average (28% of the gap). That failed our check, as it did no better between like cases than predicting no change. On Si its +1/0 levels were on average 0.31 eV too low (28%), and its 0/−1 levels 0.13 eV too high (12%). On SiC those of a C adatom over a second-layer C, which may not be the measured centre, were 2.01 eV too high (62%). Against 46 measured levels of main-group defects in bulk crystals, placed in the middle of such stacks' channels, HSE06 gave a value for 43, and was 0.13 eV off on average (7% of the gap). That missed our marks, but beat predicting no change between like cases. Against 24 measured levels of transition metals placed likewise, HSE06 was 0.18 eV off on average (13% of the gap). That passed our check. Against 9 measured levels in insulators, which are less surely assigned, HSE06 gave a value for 7, and was 0.54 eV off on average (8% of the insulator's calculated gap), mostly too low. That missed our marks, but beat predicting no change between like cases. Against 36 measured valence offsets at insulators, HSE06 was 0.73 eV off on average (36% of their size), mostly too low. That missed our marks, but beat predicting no change between like cases. HSE06's isotropic hyperfine couplings were a median of 22% from 9 measured ones. That missed our marks, but beat predicting no change between like cases. This stack's HSE06 barrier for holes from amorphous HfO₂ into amorphous SiO₂, as a mean over its interfaces, is 0.54 eV (53%) under the median of 2 laboratories' measurements. This stack's HSE06 barrier for electrons from Si₀.₅Ge₀.₅ into amorphous SiO₂, as a mean over its interfaces, is 0.75 eV (24%) under one laboratory's measurement. A 4×4 k-mesh moved r²SCAN's formation energies of seven defects by up to 0.03 eV (about 1%) in a stack on Si that is 12 Å wide, and a Si vacancy's by 0.18 eV (about 5%) in one of 11 Å. The search for forms had one round unless the method says two, and it can miss a lower one, above all in a glass. After one round, a harder search put some charge over 0.1 eV lower in r²SCAN in 18 of 70 random defects, by 0.55 eV on average (19% of those formation energies) and up to 1.3. After two, a third round did so in 8 of 50 others, by 0.47 eV on average (23% of those formation energies) and up to 1.0. A state with fewer than two unpaired electrons had our DFT code's light search for lower electronic states, and its standard one lowered none of 180 such states. In 139 defects, VASP's r²SCAN levels on the same structures differed by 0.02 eV on average (0.8% of the first layer's HSE06 gap). In 73 cases drawn at random, a wider search from another seed found a passivated form over 0.1 eV lower in r²SCAN for 21, by up to 3.44 eV (74% of its binding energy). In 69 cases, VASP's r²SCAN binding energy on the same structures differed by 0.03 eV on average (0.5%).", "notes": ["The stack was built round an H atom at this site, so a larger passivant may have less room than one that was there as the insulator grew.", "In each charge the search preferred forms in which the passivant stays as a cap on that atom. One with other bonds can be lower.", "The lone interstitial: In HSE06's charge +1 it brings the new bonds Si52–F290 and Si63–F290. In HSE06's charge −1 it brings the new bond Si58–F290.", "Bare: At a level outside the gap of Si₀.₅Ge₀.₅, one of the two charges would in time give its carrier to those bands. It stays at the defect here, since this thin cell's gap is wider or its own atoms hold it.", "With the passivant: No other charge was run, as no form had an orbital at the defect that could take one in that range. This cell can't show a shallow level."], "conventions": "Edges, levels and orbitals count from each functional's own valence edge of Si₀.₅Ge₀.₅, where that layer comes nearest to the bare defect, though a lone interstitial inside that layer counts from the edge at its own place. A built-in field makes that edge vary with depth, which moves any energy that changes the charge. A binding energy is what it takes to remove the passivant, and a reaction energy is negative where passivation gives energy off. An energy at an edge or at mid-gap has the Fermi level there in Si₀.₅Ge₀.₅, and each defect in its lowest held charge. Atoms keep their numbers in the clean stack, added ones follow those, and z runs across the layers. Each near atom is at its periodic image nearest the defect, so a bond may cross the cell's edge. An IAO charge is an atom's charge in our DFT code's intrinsic atomic orbitals.", "band_edges_eV": {"HSE06": {"Si₀.₅Ge₀.₅": {"valence": 0.0, "conduction": 0.74}, "amorphous SiO₂": {"valence": -4.49, "conduction": 2.98}, "amorphous HfO₂": {"valence": -3.71, "conduction": 1.85}}, "HISS": {"Si₀.₅Ge₀.₅": {"valence": 0.0, "conduction": 0.98}, "amorphous SiO₂": {"valence": -5.02, "conduction": 3.52}, "amorphous HfO₂": {"valence": -4.18, "conduction": 2.18}}, "TASK": {"Si₀.₅Ge₀.₅": {"valence": 0.0, "conduction": 0.72}, "amorphous SiO₂": {"valence": -4.26, "conduction": 4.24}, "amorphous HfO₂": {"valence": -3.42, "conduction": 1.9}}, "r²SCAN": {"Si₀.₅Ge₀.₅": {"valence": 0.0, "conduction": 0.42}, "amorphous SiO₂": {"valence": -3.86, "conduction": 2.5}, "amorphous HfO₂": {"valence": -3.15, "conduction": 1.29}}, "G₀W₀ from HSE06, in the bulk crystal, on HSE06's scale, with no like correction to the defect's levels": {"known_error": "G₀W₀'s edges aren't shown to be better than the hybrids'. It has no vertex terms or vibrations, its gap of Si is 1.41 eV, or 26% over the 1.12 measured at room temperature, and a start from r²SCAN made seven crystals' gaps 6 to 15% narrower.", "Si₀.₅Ge₀.₅": {"valence": -0.55, "conduction": 0.43}}}, "binding_energy_eV": {"against a free F atom": {"with both in charge 0": {"HSE06": 5.98, "HISS": 6.11, "r²SCAN": 6.15}, "at the valence edge": {"HSE06": 5.98, "HISS": 6.06, "r²SCAN": 6.15}, "at mid-gap": {"HSE06": 5.98, "HISS": 6.11, "r²SCAN": 6.15}, "at the conduction edge": {"HSE06": 5.98, "HISS": 6.11, "r²SCAN": 6.15}}, "against interstitial F, as found at one place 6.6 Å into the Si₀.₅Ge₀.₅": {"at the valence edge, where HSE06 gives that the charge +1": {"HSE06": 3.09, "r²SCAN": 3.25}, "at mid-gap, where HSE06 gives that the charge −1": {"HSE06": 3.4, "r²SCAN": 3.27}, "at the conduction edge, where HSE06 gives that the charge −1": {"HSE06": 3.03, "r²SCAN": 3.06}}}, "reaction_energy_at_mid-gap_eV": {"exchanging atoms with F₂ molecules": {"HSE06": -5.2, "HISS": -5.46, "r²SCAN": -5.3}, "from HF, giving off 1/2 H₂": {"HSE06": -2.29, "HISS": -2.42, "r²SCAN": -2.48}}, "effect on the gap of Si₀.₅Ge₀.₅": {"bare, it is neutral across the gap; with the passivant, it is neutral across the gap": ["HSE06", "r²SCAN"], "bare, it has a deep level in the gap; with the passivant, it is neutral across the gap": ["HISS"]}, "lowest_held_charges_as_the_Fermi_level_rises_through_that_gap": {"bare": {"HSE06": ["0"], "HISS": ["+1", "0"], "TASK": ["0"], "r²SCAN": ["0"]}, "passivated": {"HSE06": ["0"], "HISS": ["0"], "r²SCAN": ["0"]}}, "charge_transition_levels_eV": {"bare": {"+1/0": {"HSE06": -0.01, "HISS": 0.05, "TASK": -0.22, "r²SCAN": -0.26}, "0/−1": {"HSE06": 0.83, "HISS": 1.13, "TASK": 0.8, "r²SCAN": 0.6}}, "passivated": "No deep level was found."}, "agreement_of_the_functionals": {"spread_of_the_binding_energy_at_mid-gap": "0.17 eV, or 3% of HSE06's binding energy", "all_give_the_reaction_with_the_elements_one_sign": true, "all_give_one_effect_on_the_gap": false}, "bare_at_mid-gap_in_HSE06": [{"charge": "0", "net_spin_moment_mu_B": 1, "atoms": [{"atom": "Si91", "bonds_angstrom": {"O97": 1.661, "Si88": 2.328, "Ge81": 2.351}, "bond_angles_degrees": [107.2, 107.5, 112.0], "iao_charge": 0.54, "iao_charge_in_the_clean_stack": 0.69}], "largest_move_of_a_host_atom_angstrom": {"within 5 Å": 0.07, "beyond": 0.04}, "hirshfeld_spins": {"Si91": 0.55}, "hyperfine_couplings_MHz": [{"atom": "Si91", "isotope": "Si-29", "isotropic": -494.7, "principal_values": [-626.2, -430.6, -427.4]}, {"atom": "Si88", "isotope": "Si-29", "isotropic": -34.6, "principal_values": [-48.7, -28.5, -26.6]}, {"atom": "O97", "isotope": "O-17", "isotropic": -26.0, "principal_values": [-39.0, -19.9, -19.2]}, {"atom": "Si80", "isotope": "Si-29", "isotropic": -27.0, "principal_values": [-33.9, -24.4, -22.8]}], "localised_orbitals": [{"eV": -0.42, "spin": "up", "filling": 1.0, "share_on_the_near_atoms": 0.74, "largest_shares": {"Si91": 0.37, "Ge81": 0.08, "Si88": 0.07}}], "included_correction_for_periodic_images_eV": 0.0}], "passivated_in_HSE06": [{"charge": "0", "net_spin_moment_mu_B": 0, "atoms": [{"atom": "F290", "bonds_angstrom": {"Si91": 1.601}, "iao_charge": -0.54}, {"atom": "Si91", "bonds_angstrom": {"F290": 1.601, "O97": 1.649, "Si88": 2.316, "Ge81": 2.329}, "bond_angles_degrees": [104.9, 106.7, 108.2, 108.6, 112.0, 116.5], "iao_charge": 1.14, "iao_charge_in_the_clean_stack": 0.69}], "new_bonds_angstrom": {"Si91–F290": 1.6}, "largest_move_of_a_host_atom_angstrom": {"within 5 Å": 0.09, "beyond": 0.02}, "included_correction_for_periodic_images_eV": 0.0, "near_atoms_angstrom": {"Si91": [-0.43, -0.38, -0.56], "F290": [0.43, 0.38, 0.56], "O97": [-1.48, -1.46, 0.1], "Ge81": [1.14, -1.55, -1.82], "Si88": [-1.66, 1.24, -1.67], "O129": [-1.28, 0.31, 2.55], "O272": [0.66, -1.63, 2.59], "Si217": [-0.79, -1.11, 3.18], "O101": [2.65, -2.3, 0.91], "Si175": [-1.5, 1.9, 2.71], "Si94": [-2.61, -2.6, -0.32], "O107": [-2.36, 2.46, 1.44], "Si96": [-3.06, 2.23, -0.03], "O205": [-0.07, 2.65, 2.74], "O103": [2.09, 3.11, 1.21], "Si119": [2.17, -2.23, 2.46], "Si80": [-3.03, -0.13, -3.01], "Ge73": [-0.28, -2.98, -3.11], "Si275": [0.87, 3.77, 2.08]}}], "run_times": ["r²SCAN relaxation in our DFT code, 16 runs (288 to 290 atoms): 192 to 1,544 s each on 16 vCPUs (AMD EPYC, Intel Xeon).", "search of the defect's forms with the learned potential PET-MAD, 5 runs (288 to 290 atoms): 259 to 586 s each on 16 vCPUs (AMD EPYC, Intel Xeon).", "r²SCAN single point with a search for lower states in our DFT code, 5 runs (288 to 289 atoms): 232 to 658 s each on 32 vCPUs (AMD EPYC, Intel Xeon).", "r²SCAN rough single points on the proposed forms in our DFT code, 10 runs (288 to 290 atoms): 151 to 646 s each on 16 vCPUs (AMD EPYC, Intel Xeon).", "r²SCAN relaxation in our DFT code, 8 runs (288 to 290 atoms): 285 to 2,041 s each on 32 vCPUs (AMD EPYC, AMD EPYC 9755, Intel Xeon).", "HSE06 relaxation in our DFT code, 4 runs (288 to 289 atoms): 28 to 46 s each on one H200.", "HSE06 single point with a search for lower states in our DFT code, 4 runs (288 to 289 atoms): 79 to 83 s each on one H200.", "HISS single point with a search for lower states in our DFT code, 4 runs (288 to 289 atoms): 82 to 107 s each on one H200.", "TASK single point with a search for lower states in our DFT code, 4 runs (288 to 289 atoms): 223 to 1,350 s each on 32 vCPUs (AMD EPYC, Intel Xeon).", "relaxations with a learned potential, and not DFT, 8 runs (289 to 290 atoms): 5 to 14 s each on one shared H100.", "HSE06 relaxation in our DFT code (289 atoms): 814 s on 32 vCPUs (Intel Xeon).", "HSE06 single point with a search for lower states in our DFT code (289 atoms): 1,980 s on 60 vCPUs (AMD EPYC).", "HISS single point with a search for lower states in our DFT code (289 atoms): 116 s on one H100.", "r²SCAN relaxation in our DFT code, 17 runs (289 to 290 atoms): 17 to 42 s each on one H100.", "r²SCAN single point with a search for lower states in our DFT code, 3 runs (290 atoms): 22 to 25 s each on one H100.", "HSE06 relaxation in our DFT code, 4 runs (290 atoms): 28 to 64 s each on one H100.", "HSE06 single point with a search for lower states in our DFT code, 3 runs (290 atoms): 84 to 94 s each on one H100."]}